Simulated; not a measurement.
{"formula": "Hf3TiN", "space_group": "Pm-3m", "property": "plasma frequency and Fermi velocity", "method": {"name": "r²SCAN", "program": "The DFT code and BoltzTraP2 26.3.1", "known_error": "In our tests on 28 metals, its plasma frequencies missed the measured ones by 13% in the median and were mostly too high, most of all in the magnets Fe and FeSn, at 1.7 and 2.6 times the measured."}, "notes": ["BoltzTraP2 interpolated the bands from 286 irreducible k-points. The sums over the Fermi surface are at 300 K, without spin–orbit coupling. The plasma frequency is Drude's, unscreened. All electrons are taken to have one mean free path λ, which isn't calculated. Correlations that make electrons heavier are left out.", "These are the figures of the magnetic order that is given, and can change much with that order.", "The remaining notes are on the crystal's structure and ground state.", "r²SCAN can give a metal moments that are too large, or that the real one lacks, and can choose the wrong order."], "values": {"plasma_frequency_eV": 2.65, "rms_fermi_velocity_1e5_m_per_s": 2.92, "resistivity_times_mean_free_path_1e-16_ohm_m2": 21.7}, "structure": {"cell": {"a": 4.442}, "sites": [["Hf", "3c", 0, 0.5, 0.5], ["Ti", "1a", 0, 0, 0], ["N", "1b", 0.5, 0.5, 0.5]], "relaxed_in": "r²SCAN", "starting_structure": "a calculated one from the Alexandria database"}, "ground_state": {"method": "r²SCAN", "program": "dft", "energy_above_hull_meV_per_atom": 101, "magnetic_order": "antiferromagnetic"}, "notes_on_the_results": {"notes": ["On their own k-mesh, these sums have 0.55 states per eV and atom at the Fermi level."]}, "run_times": {"this_property": ["r²SCAN single point with band energies (10 atoms, 8×8×8 k-mesh, bands at 22 k-points, spin-polarised): 38 s on 4 vCPUs (AMD EPYC).", "r²SCAN single point with band energies, 6 runs (10 atoms, 8×8×8 k-mesh, spin-polarised): from 20 s (bands at 56 k-points) to 37 s (bands at 320 k-points) on 16 vCPUs (AMD EPYC), summing to 3.0 min.", "BoltzTraP2, band interpolation and Boltzmann transport, 4 runs (10 atoms, 12 bands): from 6 s (22 irreducible k-points) to 9 s (286 irreducible k-points) on 4 vCPUs (Intel Xeon), summing to 27 s.", "Together these used 52 vCPU-minutes."]}}